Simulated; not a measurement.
{"formula": "NiNb3S6", "space_group": "P6_322", "property": "surface energy and work function", "of": {"face": "(1 0 -1 0)", "termination": "half a plane of Nb2S4, with NiNb2S4 at 1.67 Å beneath it as cut"}, "method": {"name": "r²SCAN on a slab", "program": "dft", "known_error": "In our r²SCAN tests on four faces of Fe and Ni, work functions were 0.25 to 1.0 eV too low, and Fe's mean surface energy matched measurement; other magnets' are untested."}, "notes": ["Those differ slightly, which adds to the error of any difference between the runs, and can by itself fail a check.", "The slab was started in the crystal's magnetic order, and no other was tried at the face.", "The surface stress is rough: in our test on one face of a metal, it went from 0.8 to 1.9 N/m with the mesh and the thickness.", "The moments are sizes, for each element's outermost atoms, however deep those lie. Each is within a sphere whose radius is about 0.4 of its atom's shortest bond, so a change in that bond at the face changes the value by that alone.", "The cut leaves half of one plane on each side, and a face that ends in a whole plane can have very different values.", "The slab is bare and stoichiometric. A learned potential (PET-OMat) chose its cut and starting positions, from which r²SCAN relaxed it. A reconstruction may have been missed, and no other thickness was tried.", "The remaining notes are on the crystal's structure and ground state.", "Without a U, r²SCAN can turn an insulating sulfide or selenide with moments into a metal, as r²SCAN did GaV₄S₈ in our tests, though most such metals had no gap in HSE06 either.", "r²SCAN can give a metal moments that are too large, or that the real one lacks, and can choose the wrong order."], "values": {"surface_energy_J_per_m2": 1.38, "work_function_eV": 4.51, "tensile_surface_stress_averaged_over_directions_N_per_m": 0.1, "outer_atoms_move_out_from_slab_middle_A": {"S": {"least": -0.09, "greatest": 0.04}, "Nb": -0.3}, "moment_within_spheres_of_topmost_atoms_μB": {"Ni": 0.79}, "their_moment_within_spheres_in_the_crystal_μB": {"Ni": 1.22}}, "structure": {"cell": {"a": 5.801, "c": 11.974}, "sites": [["Ni", "2c", "1/3", "2/3", 0.25], ["Nb", "2a", 0, 0, 0], ["Nb", "4f", "1/3", "2/3", 0.5032], ["S", "12i", -0.0022, 0.3321, 0.6301]], "relaxed_in": "r²SCAN", "starting_structure": "a measured one from the Crystallography Open Database", "slab": {"atoms": 80, "thickness_A": 20.1, "surface_cell": {"a": 5.8, "b": 11.97, "gamma": 90.0}}}, "ground_state": {"method": "r²SCAN", "program": "dft", "energy_above_hull_meV_per_atom": 0, "magnetic_order": "antiferromagnetic"}, "notes_on_the_results": {"notes": ["The cut breaks 11.5 Nb–Nb (3.35 Å), 11.5 Nb–S (2.47 to 2.50 Å) and 2.9 Ni–S (2.40 Å) bonds per nm², for the two new faces together.", "Another cut of this face gives 1.41 J/m², as the mean of its two sides."]}, "run_times": {"this_property": ["The learned potential PET-OMat, first guess at the structure, which DFT may not use (40 atoms): 10 s on 4 vCPUs (AMD EPYC).", "The learned potential PET-OMat, screening and relaxations of candidate slabs, 5 runs: from 10 s (at most 96 atoms) to 3.8 min (at most 96 atoms, 5 faces) on 16 vCPUs, summing to 9.3 min.", "r²SCAN relaxation in a fixed cell, 3 runs (28 k-points, spin-polarised, cell with vacuum): from 3.4 min (40 atoms, 5 steps) to 6.9 min (80 atoms, 6 steps) on 16 vCPUs (AMD EPYC), summing to 15 min.", "r²SCAN relaxation in a fixed cell, 2 runs (120 atoms, 12 k-points, spin-polarised, cell with vacuum): 8.3 min (6 steps) and 23 min (11 steps) on 32 vCPUs (AMD EPYC).", "r²SCAN single point, 5 runs (spin-polarised): from 2.7 min (40 atoms, 60 k-points, cell with vacuum) to 12 min (40 atoms, 360 k-points) on 16 vCPUs (AMD EPYC), summing to 30 min.", "r²SCAN single point, 4 runs (spin-polarised): from 6.1 min (80 atoms, 50 k-points, cell with vacuum) to 29 min (120 atoms, 25 k-points, cell with vacuum) on 32 vCPUs, summing to 58 min.", "r²SCAN relaxation in a fixed cell (80 atoms, 28 k-points, spin-polarised, cell with vacuum, 7 steps): 3.7 h on 16 vCPUs (AMD EPYC).", "Together these used 121 vCPU-hours.", "These runs were for 6 cuts of its faces together."]}}